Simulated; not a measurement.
{"property": "capture of carriers at a defect's level", "host": "α-Al₂O₃", "formula": "Al2O3", "space_group": "R-3c", "defect": "Hf on a site of Al next to an interstitial O", "symbol": "Hf_Al–O_i", "level": "(+1/0)", "method": "Every value is calculated by DFT, and not measured, in our plane-wave PAW DFT code. Each is under its method's name: the screened hybrid HSE06; DD-r²SCAN, which is r²SCAN with a share of 1/ε∞ = 0.322 of unscreened exact exchange; the middle-range hybrid HISS; or plain r²SCAN, whose gap is too narrow. The cell has 190 sites, on r²SCAN's lattice, with one mean-value k-point and smooth cutoffs centred on 510 eV (HSE06 and HISS) and 540 eV (DD-r²SCAN and r²SCAN). Each charge's start came from a search of many sites, shapes and spins in r²SCAN and HSE06, on an earlier build. HSE06 relaxed those starts. To find two states that a downhill path joins, one charge's structure is then given the other charge and relaxed. Each method relaxed both states at those spins, and followed each along the line through the minima, with closed shells kept unpolarised. Lower electronic states were searched for at both minima's structures, and not at the other points. The points take a looser SCF tolerance than the default, which moved a test's energy by under 0.2 meV. Where the carrier leaves its orbital on the defect, the difference of the two curves is extended as a straight line. Levels have Kumagai and Oba's correction (Phys. Rev. B 89, 195205), and count from that method's own band edges. The ions beyond the cell are added, as a second vibration that a point charge displaces, to the relaxation energies, Huang–Rhys factors, light, barriers and cross-sections. Cross-sections follow Alkauskas, Yan and Van de Walle (Phys. Rev. B 90, 075202), on each method's anharmonic curves. All take HSE06's electron–phonon coupling with the bands within 26 meV of the edge, uncorrected for the cell's charge, and a point charge's Sommerfeld factor at HSE06's harmonic mean mass. That analysis is by our own code. There is no spin–orbit coupling, dispersion term, vibrational entropy or narrowing of the gap by vibrations.", "lab_check": {"result": "This kind missed most of the marks that were set before it was compared with measurements. Only its levels passed. The figures are HSE06's, mostly for Si, Ge and GaN, and no gate oxide or silicon nitride was checked.", "levels": "Passed in HSE06 and DD-r²SCAN, and missed in the other two. 55 of 57 were found, and missed by 0.13 eV on average (10% of the gap), and by up to 0.67. DD-r²SCAN's missed by 0.13, HISS's by 0.18 and r²SCAN's by 0.28. Differences within a host missed by 0.14 eV, which is 90% of their mean size, though those over 0.2 eV had the right sign in 93% of pairs. The only three in oxides (Ga₂O₃ and ZnO) were all about 0.4 eV too shallow (34 to 71% of their depth). HSE06's gaps of GaN and AlN are 8% too narrow, and the other hybrids' 5 to 16% too wide. Oxides' gaps may be further off.", "relaxation_energies": "Missed. 20 were too large by 0.17 eV on average (53% of the measured mean), as an offset and not a factor, and the other hybrids' were larger still. In GaN about 0.07 eV of that comes from how the measured ones are defined. Changes within a host were good to 28%, and those over 0.1 eV had the right sign in 96% of pairs. Ten phonon energies were 37% too low, largely as they leave out the ions beyond the cell.", "light": "Missed. All 16 energies were too low, by 0.45 eV on average (17%; DD-r²SCAN's missed by 12% and HISS's by 11%) and by up to 1.3 in ZnO, though changes over 0.2 eV within a host all had the right sign. Ten widths in GaN were within 11% on average, but their order was unreliable.", "cross_sections": "Missed badly. 30 of 44 got a value. The 16 that release under three times their relaxation energy were off by a median factor of 10, and by up to 10⁵. The other 14 were off by a median factor of about 6,000, and by up to 10¹⁰ or more, nearly all too low, as were all 7 at attractive centres.", "barriers": "Missed. The cross-sections' own had a value for only 11, which missed by 0.02 eV on average, or as much as their size. Of the 16 classical barriers on the curves, 8 were under 0.1 eV, and the rest were 0.12 to 2.3 eV. So a high barrier or a small cross-section here doesn't show that the real capture is slow."}, "known_error": "A random sample, of 69 levels of 25 defects, was repeated in HSE06 in a cell about twice as large, at one k-point. In gaps over 2 eV the levels moved by 0.3% of the gap on average, the relaxation energies by 1.5% of their mean and the barriers by 5% of theirs. In narrower gaps those were 1.3%, 7% and 27%, the last mostly in a few cases. Cross-sections typically moved under twofold, but at worst by over 10⁵ (in Ge). By the later, fuller set of those repeats, about one in nine distances between the minima, and one in seven Huang–Rhys factors, moved by 10% or more. Searching 26 crossings in all coordinates changed their barriers by about 20% of their mean, and lowered 5 by over 0.1 eV. In a small cell, VASP's HSE06 repeated 172 sums of the two relaxation energies to 0.3% of their mean in the wider gaps, and to 0.5% in the narrower. In one more it ended in another electronic state, and was 55% higher. A barrier that rests on an extended curve is rough. Searching 61 defects again, with three times the random moves, found a lower state at 7 of their 183 stable charges (4%).", "definitions": "Q is the mass-weighted distance along the straight line from the higher charge's minimum (x = 0) to the lower's (x = 1). A charge's relaxation energy is its energy at the other's structure above its own minimum. Its phonon energy is from the cell's curvature along Q about that minimum, and its Huang–Rhys factor counts the phonons in its relaxation. A barrier on the curves is the least classical energy at which the two states meet, with the carrier at its band's edge. Tunnelling or a crossing off the line can make a real activation energy far lower, and a repulsive centre's field adds to it. Marcus's is (released − λ)²/4λ, for the mean relaxation energy λ, where the two are within twofold. A capture is inverted if it releases more than the final charge's relaxation energy. Light's energies are vertical ones, between the level and that band's edge. They're given where they lie in the gap and both charges keep the carrier on the defect, and don't show that it glows. A width is at half height, for a Gaussian. It takes one vibration along the line for all those in the cell, and so is narrower than they would give wherever soft and stiff ones both take part. A cross-section is for direct capture by many phonons alone, into one final structure, and is the coefficient over √(3kT/m), with the density-of-states mass. It leaves out capture through excited or hydrogen-like states, other vibrations, Auger capture and light, so a real one can be far larger. The carrier is taken to be in its band, though many oxides trap holes by themselves. A host's atom between the sites, with an empty site beside it, has sometimes just swung aside by about 1 Å, with its bonds whole. A small v is a vacancy.", "notes_with_values_in_HSE06_unless_they_name_another_method": ["Some of these results are doubtful; see the notes after them."], "band_gap_eV": {"HSE06": 8.11, "DD-r²SCAN": 10.15, "HISS": 9.45, "r²SCAN": 7.15}, "level_above_valence_band_eV": {"HSE06": 4.13, "DD-r²SCAN": 5.14, "HISS": 4.87, "r²SCAN": 3.11}, "distance_between_the_minima_u½Å": {"HSE06": 2.61, "DD-r²SCAN": 2.46, "HISS": 2.52, "r²SCAN": 2.6}, "longest_move_of_an_atom_Å": {"HSE06": 0.35, "DD-r²SCAN": 0.34, "HISS": 0.35, "r²SCAN": 0.35}, "part_of_each_relaxation_energy_from_ions_beyond_the_cell_eV": 0.39, "states": [{"charge": 1, "net_spin_μB": 0, "structure_in_HSE06": "One O lies between the sites, with 1 O at 1.39 Å, 1 Al at 1.73 Å and 1 Hf at 2.26 Å. One Hf lies on a 6-fold site of Al, with 7 O at 1.99 to 2.26 Å. Those two atoms are 2.26 Å apart. Of the host's other atoms, these have drawn apart: Al–O from 1.86 to 2.58 Å.", "relaxation_energy_eV": {"HSE06": 3.18, "DD-r²SCAN": 3.45, "HISS": 3.59, "r²SCAN": 2.69}, "phonon_energy_meV": {"HSE06": 75, "DD-r²SCAN": 85, "HISS": 85, "r²SCAN": 70}, "Huang_Rhys_factor": {"HSE06": 41.0, "DD-r²SCAN": 40.0, "HISS": 41.0, "r²SCAN": 37.0}}, {"charge": 0, "net_spin_μB": 1, "structure_in_HSE06": "One O lies between the sites, with 1 Al at 1.74 Å, 3 O at 1.87 to 2.21 Å and 1 Hf at 2.09 Å. One Hf lies on a 6-fold site of Al, with 7 O at 2.00 to 2.19 Å. Those two atoms are 2.09 Å apart. Of the host's other atoms, these have drawn apart: Al–O from 1.86 to 2.51 Å.", "relaxation_energy_eV": {"HSE06": 3.63, "DD-r²SCAN": 3.75, "HISS": 3.64, "r²SCAN": 3.64}, "phonon_energy_meV": {"HSE06": 63, "DD-r²SCAN": 67, "HISS": 67, "r²SCAN": 60}, "Huang_Rhys_factor": {"HSE06": 55.0, "DD-r²SCAN": 54.0, "HISS": 52.0, "r²SCAN": 57.0}}], "electron_capture": {"reaction": "Hf_Al–O_i(+1) + e⁻ → Hf_Al–O_i(0)", "centre": "attractive", "energy_released_eV": {"HSE06": 3.98, "DD-r²SCAN": 5.01, "HISS": 4.57, "r²SCAN": 4.04}, "barrier_rests_on_an_extended_curve_in": "HSE06, DD-r²SCAN, HISS and r²SCAN", "barrier_on_the_curves_eV": {"HSE06": 0.01, "DD-r²SCAN": 0.0, "HISS": 0.0, "r²SCAN": 0.0}, "Marcus's_barrier_eV": {"HSE06": 0.02, "DD-r²SCAN": 0.14, "HISS": 0.06, "r²SCAN": 0.06}, "emitted_light_eV": {"HSE06": 0.35, "DD-r²SCAN": 1.26, "HISS": 0.94, "r²SCAN": 0.4}, "absorbed_light_that_frees_the_carrier_eV": {"HSE06": 7.17, "DD-r²SCAN": 8.46, "HISS": 8.16, "r²SCAN": 6.73}, "direct_multiphonon_cross_section_at_300_K_cm²": {"HSE06": 1.2e-14, "DD-r²SCAN": 1.1e-14, "HISS": 1.1e-14, "r²SCAN": 1.5e-14}, "its_range_among_the_hybrids_in_decades": 0.0, "in_HSE06": {"coupling_eV_per_u½Å": 0.02, "coupling_taken_at": "Hf_Al–O_i(0)", "Sommerfeld_factor_at_300_K": 10.0, "coefficient_at_300_K_cm³_per_s": 2.3e-07, "cross_section_cm²": {"150 K": 2.5e-14, "450 K": 7.6e-15}, "its_activation_energy_near_300_K_eV": -0.03}}, "hole_capture": {"reaction": "Hf_Al–O_i(0) + h⁺ → Hf_Al–O_i(+1)", "centre": "neutral", "energy_released_eV": {"HSE06": 4.13, "DD-r²SCAN": 5.14, "HISS": 4.87, "r²SCAN": 3.11}, "barrier_on_the_curves_eV": {"r²SCAN": 0.04}, "Marcus's_barrier_eV": {"HSE06": 0.04, "DD-r²SCAN": 0.16, "HISS": 0.11, "r²SCAN": 0.0}, "emitted_light_eV": {"HSE06": 0.95, "DD-r²SCAN": 1.69, "HISS": 1.29, "r²SCAN": 0.42}, "its_width_at_0_K_eV": {"DD-r²SCAN": 0.92, "HISS": 0.93}, "absorbed_light_that_frees_the_carrier_eV": {"HSE06": 7.76, "DD-r²SCAN": 8.89, "HISS": 8.51, "r²SCAN": 6.75}, "doubts_on_the_cross_section": "The coupling along the line is very weak, as it is where symmetry forbids it, so other vibrations, or a band just past the edge, may carry the capture. In HSE06 and r²SCAN the curves cross close to the minimum at which the coupling was taken, where a coupling that is linear in the move vanishes, so the cross-section may be off tenfold or more, mostly by being too small.", "direct_multiphonon_cross_section_at_300_K_cm²": {"HSE06": 9.2e-20, "DD-r²SCAN": 1.4e-21, "HISS": 2.5e-20, "r²SCAN": 3.6e-19}, "its_range_among_the_hybrids_in_decades": 1.8, "in_HSE06": {"coupling_eV_per_u½Å": 0.0023, "coupling_taken_at": "Hf_Al–O_i(0)", "Sommerfeld_factor_at_300_K": 1.0, "coefficient_at_300_K_cm³_per_s": 7.4e-13, "cross_section_cm²": {"150 K": 9.3e-20, "450 K": 1.2e-19}, "its_activation_energy_near_300_K_eV": 0.01}}, "agreement_between_methods": {"the_level_lies": {"in the gap's upper half": "HSE06, DD-r²SCAN and HISS", "in the gap's lower half": "r²SCAN"}, "the_lower_barrier_on_the_curves_is": {"the electron's": "HSE06, DD-r²SCAN and HISS", "neither, within 0.05 eV or both too high": "r²SCAN"}, "the_electron's_capture_is": {"inverted": "HSE06, DD-r²SCAN, HISS and r²SCAN"}, "the_hole's_capture_is": {"inverted": "HSE06, DD-r²SCAN, HISS and r²SCAN"}, "range_of_λ_among_the_hybrids_as_percent_of_its_mean": 6}, "atoms_in_HSE06": {"orbital_that_takes_the_carrier": "By Löwdin's projections at x = 0.5 and one k-point, which can make like atoms differ, it has 45% on O1 (mostly p) and 40% on O2 (mostly p), and 0% on the half of the atoms that is furthest from the defect.", "bonds_and_near_distances_that_change_most_Å_from_+1_to_0": ["O2–O1 1.391 → 1.871", "O1–Hf1 2.258 → 2.089", "O2–Al2 1.996 → 1.867", "O2–Al3 1.880 → 1.787", "O6–Al4 1.943 → 1.859", "Al1–O9 1.780 → 1.861"], "columns": "atom | place at x = 0, in Å from the defect's middle | move to x = 1, in Å | moments at x = 0 and 1, in μB | Bader charges likewise", "nearest_atoms": ["O1 | -1.08 0.27 0.21 | 0.17 0.12 -0.28 | 0.00 0.49 | -0.79 -1.13", "Hf1 | 1.08 -0.27 -0.21 | 0.00 0.01 -0.06 | 0.00 0.02 | 2.74 2.71", "O2 | -2.00 -0.75 0.44 | -0.16 -0.08 0.16 | 0.00 0.38 | -0.96 -1.39", "Al1 | -1.03 1.38 1.54 | 0.00 -0.12 -0.10 | 0.00 0.01 | 2.58 2.59", "O3 | 0.23 -1.89 0.55 | 0.00 0.01 0.00 | 0.00 0.00 | -1.60 -1.61", "O4 | 0.65 1.48 0.64 | 0.12 -0.01 0.04 | 0.00 0.04 | -1.59 -1.59", "O5 | 2.97 -0.42 0.55 | 0.01 0.00 0.01 | 0.00 0.00 | -1.62 -1.63", "O6 | -0.24 -0.47 -1.83 | 0.06 -0.06 -0.12 | 0.00 0.00 | -1.61 -1.62", "O7 | 1.96 1.01 -1.67 | 0.02 0.02 -0.01 | 0.00 0.00 | -1.63 -1.63", "O8 | 2.01 -1.60 -1.68 | 0.03 -0.01 -0.02 | 0.00 0.00 | -1.65 -1.65", "Al2 | -1.11 -1.76 1.91 | -0.04 0.03 -0.03 | 0.00 0.01 | 2.59 2.59", "Al3 | -3.62 -0.32 -0.41 | 0.03 -0.02 0.06 | 0.00 0.01 | 2.59 2.59", "Al4 | 1.26 -0.35 -3.05 | 0.01 -0.01 -0.04 | 0.00 0.00 | 2.59 2.58", "O9 | -0.30 2.42 2.79 | -0.04 -0.03 -0.04 | 0.00 0.00 | -1.73 -1.73"]}, "curves_in_HSE06": {"columns": "x | Q in u½Å | the cell's energy in eV above its own minimum, of Hf_Al–O_i(+1) | of Hf_Al–O_i(0). Brackets mark a point that the curve leaves out, as one charge's electrons are changing their state there or before it, and a dash one that wasn't obtained.", "points": ["-0.65 | -1.70 | 2.618 | –", "-0.50 | -1.29 | 1.423 | (5.033)", "-0.34 | -0.88 | 0.624 | (4.161)", "-0.19 | -0.50 | 0.186 | (3.624)", "0.00 | 0.00 | 0.000 | (3.232)", "0.25 | 0.65 | 0.253 | 2.218", "0.50 | 1.30 | 0.893 | 0.937", "0.75 | 1.95 | 1.776 | 0.217", "1.00 | 2.61 | 2.790 | 0.000", "1.20 | 3.12 | 3.625 | 0.118", "1.45 | 3.78 | 4.694 | 0.571", "1.72 | 4.49 | (5.804) | 1.363", "2.04 | 5.31 | (7.044) | 2.533"]}, "host_crystal": {"primitive_cell_Å": ["-4.7596 0.0000 0.0000", "2.3798 -4.1219 0.0000", "-2.3798 1.3740 4.3321"], "supercell_matrix": [[-2, -3, -1], [0, 2, -1], [3, 0, -1]], "nearest_image_Å": 12.7, "means_over_directions_in_r²SCAN": {"optical_permittivity": 3.1, "static_permittivity": 10.1, "mean_longitudinal_optical_phonon_meV": 108}, "masses_of_one_band_and_valley_in_HSE06": {"electron": {"density_of_states": 0.38, "harmonic_mean": 0.38}, "hole": {"density_of_states": 2.1, "harmonic_mean": 0.9}}}, "notes_on_the_results": {"notes_with_values_in_HSE06_unless_they_name_another_method": ["At the other charge's structure Hf_Al–O_i(+1) has a lower electronic state than the one whose values are given: by 0.16 eV in DD-r²SCAN (net spin 0 μB) and 0.08 eV in HISS (net spin 0 μB).", "This Hf_Al–O_i(0) lies 0.49 eV above the lowest that was found at that charge, and so is metastable. The level between the two charges' lowest states is at 3.64 eV from the valence band's edge.", "Hf_Al–O_i(0) is never the lowest charge (a negative U), by at least 0.22 eV: +1 and -1 are equal at 3.43 eV from the valence band's edge.", "In HSE06, DD-r²SCAN, HISS and r²SCAN the carrier changes its orbital on the defect between the minima. The curves keep to one orbital, so barriers beyond that change are less sure."]}, "run_times": ["HSE06 relaxation and search for lower electronic states in our DFT code, 4 runs (191 atoms): 19 to 30 s each on one H100.", "HSE06 in our DFT code: both charges' relaxations, the points of both curves, and the searches for lower electronic states (191 atoms): 187 s on one H100.", "HSE06 relaxation of the perfect supercell, and band edges in the primitive cell, in our DFT code (190 atoms): 22 s on one H200.", "HSE06 electron–phonon couplings with the band edges in our DFT code (191 atoms): 111 s on one H100.", "DD-r²SCAN in our DFT code: both charges' relaxations, the points of both curves, and the searches for lower electronic states (191 atoms): 254 s on one H100.", "DD-r²SCAN relaxation of the perfect supercell, and band edges in the primitive cell, in our DFT code (190 atoms): 14 s on one H200.", "HISS in our DFT code: both charges' relaxations, the points of both curves, and the searches for lower electronic states (191 atoms): 275 s on one H100.", "HISS relaxation of the perfect supercell, and band edges in the primitive cell, in our DFT code (190 atoms): 28 s on one H200.", "r²SCAN in our DFT code: both charges' relaxations, the points of both curves, and the searches for lower electronic states (191 atoms): 635 s on 32 vCPUs (Intel Xeon 6975P-C).", "r²SCAN relaxation of the perfect supercell, and band edges in the primitive cell, in our DFT code (190 atoms): 12 s on 32 vCPUs (AMD EPYC)."]}